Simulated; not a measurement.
{"formula": "AgAuTe4", "space_group": "P2/c", "property": "surface energy and work function", "of": {"face": "(1 0 2)", "termination": "2 Te, with AgAu at 0.32 Å beneath it as cut"}, "method": {"name": "r²SCAN+rVV10 on a slab", "program": "dft", "known_error": "In our r²SCAN tests, work functions were 0.2 eV too low on average and up to 0.7 (37 faces of 16 crystals), and five elements' mean surface energies within 21% of measurement; compounds' are untested."}, "notes": ["The surface stress is rough: in our test on one face of a metal, it went from 0.8 to 1.9 N/m with the mesh and the thickness.", "The cut breaks 3.5 Ag–Te (2.76 Å) and 3.5 Au–Te (2.68 Å) bonds per nm², for the two new faces together.", "The slab is bare and stoichiometric. A learned potential (PET-OMat) chose its cut and starting positions, from which r²SCAN+rVV10 relaxed it. A reconstruction may have been missed, and no other thickness was tried.", "The values leave out spin–orbit coupling.", "The remaining notes are on the crystal's structure and ground state.", "r²SCAN+rVV10 puts Cu's and Ag's filled d levels too high, so such a compound's gap is typically 0.6 to 1.1 eV too narrow, and can close."], "structure": {"cell": {"a": 8.928, "b": 4.51, "c": 10.204, "beta": 124.06}, "sites": [["Ag", "2e", 0, 0.0196, 0.25], ["Au", "2b", 0.5, 0.5, 0], ["Te", "4g", 0.2036, 0.4686, 0.2046], ["Te", "4g", 0.3071, 0.0992, 0.0453]], "relaxed_in": "r²SCAN+rVV10", "starting_structure": "a measured one from the Crystallography Open Database", "slab": {"atoms": 48, "thickness_A": 12.1, "surface_cell": {"a": 4.51, "b": 25.04, "gamma": 90.0}}}, "values": {"surface_energy_J_per_m2": 0.58, "work_function_eV": 5.22, "tensile_surface_stress_averaged_over_directions_N_per_m": 0.7, "outer_atoms_move_out_from_slab_middle_A": {"Te": {"least": -0.25, "greatest": -0.08}}}, "ground_state": {"method": "r²SCAN+rVV10", "program": "dft", "energy_above_hull_meV_per_atom": 0, "magnetic_order": "none"}, "run_times": {"this_property": ["The learned potential PET-OMat, first guess at the structure, which DFT may not use (12 atoms): 9 s on 4 vCPUs (Intel Xeon).", "The learned potential PET-OMat, screening and relaxations of candidate slabs, 3 runs (at most 112 atoms): from 47 s (1 face) to 4.4 min (14 faces) on 16 vCPUs (AMD EPYC), summing to 6.0 min.", "r²SCAN+rVV10 relaxation in a fixed cell, 3 runs (cell with vacuum): from 76 s (36 atoms, 20 k-points, 6 steps) to 2.3 min (48 atoms, 12 k-points, 7 steps) on 16 vCPUs (Intel Xeon), summing to 5.5 min.", "r²SCAN+rVV10 single point, 4 runs: from 61 s (12 atoms, 630 k-points) to 5.2 min (36 atoms, 42 k-points, cell with vacuum) on 4 vCPUs (Intel Xeon), summing to 12 min.", "r²SCAN+rVV10 single point (48 atoms, 30 k-points, cell with vacuum): 2.1 min on 16 vCPUs (Intel Xeon).", "r²SCAN+rVV10 single point (48 atoms, 36 k-points, cell with vacuum): 5 s on one H100 GPU.", "r²SCAN+rVV10 single point with band energies (36 atoms, 42 k-points, bands at 17 k-points, cell with vacuum): 55 s on 16 vCPUs (AMD EPYC).", "Together these used 4.7 vCPU-hours and 5 s of an H100.", "These runs were for 3 cuts of its faces together."]}}